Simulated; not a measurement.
{"formula": "LiSrPdF6", "space_group": "C2", "property": "band gap", "method": {"name": "HSE06, without phonons or spin–orbit coupling", "program": "dft", "known_error": "In our one test on a magnet of a 4d or 5d metal HSE06's gap was about 2 eV wider than the measured one, and in 44 magnetic insulators of 3d metals it missed by 0.7 eV on average."}, "notes": ["The least direct gap is taken within one spin.", "HSE06's band edges were sought on its k-mesh, at points where the ground state's bands lie at or near their edges, and where its own levels pointed to a narrower gap. So a place that symmetry doesn't fix is usually taken from those bands, and is only rough.", "Excitations within a partly filled d shell can absorb light far below this gap.", "Coordinates of k are in the reciprocal axes of the conventional cell.", "The remaining notes are on the crystal's structure and ground state.", "r²SCAN can choose the wrong magnetic order, or give one to a crystal that really has none."], "caution": "The crystal's structure or ground state is in some doubt; see the notes after the results.", "structure": {"cell": {"a": 5.14, "b": 9.368, "c": 5.284, "beta": 91.48}, "sites": [["Li", "2a", 0, 0, 0], ["Sr", "2b", 0, 0.65, 0.5], ["Pd", "2a", 0, 0.3226, 0], ["F", "4c", 0.1398, 0.1538, 0.7849], ["F", "4c", 0.1855, 0.4742, 0.783], ["F", "4c", 0.1871, 0.8313, 0.7917]], "relaxed_in": "r²SCAN", "starting_structure": "a calculated one from the Alexandria database"}, "values": {"band_gap_eV": 2.62, "gap_type": "indirect, but nearly direct", "valence_top_at": "zone-boundary point k = (0, 0, 0.5)", "conduction_bottom_at": "near k = (0.45, 0, 0.39)", "least_direct_gap_eV": 2.65, "least_direct_gap_at": "near k = (0.39, 0, 0.44)", "sizes_of_the_largest_moments_within_atomic_spheres_μB": {"Pd": 0.62}}, "ground_state": {"method": "r²SCAN", "program": "dft", "energy_above_hull_meV_per_atom": 40, "band_gap_eV": 0.9, "magnetic_order": "ferromagnetic", "kind_of_order_is_decided_in_this_method": false}, "notes_on_the_results": {"notes": ["Both edges belong to the majority spin.", "The remaining notes are on the crystal's structure and ground state.", "The crystal's relaxation began in space group P312 with 9 atoms in the primitive cell, and didn't keep that symmetry.", "The magnetic order is undecided, since the lowest states are too close to rank with confidence."]}, "run_times": {"this_property": ["HSE06 single point with band energies (9 atoms, 4×4×4 k-mesh, bands at 2 k-points, spin-polarised): 22 s on 16 vCPUs (Intel Xeon)."]}}